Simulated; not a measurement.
{"formula": "Na4NdPu3S8", "space_group": "R-3m", "property": "refractive index and optical absorption", "method": {"name": "r²SCAN by independent particles, moved to HSE06's gap, without excitons, local fields, phonons or spin–orbit coupling", "program": "our DFT code", "known_error": "We have no test on magnets or with 4f electrons held in the core, and in our tests on 54 other crystals with direct gaps over 1.2 eV, it missed the refractive index measured below the gap by 3% on average."}, "notes": ["Spin–orbit coupling, which is left out, splits a partly filled f shell, and may change the gap and this spectrum markedly.", "The onsets share the error of HSE06's gap. We have no test on such magnets, and in our tests on four magnetic dioxides of actinides HSE06 missed the measured gap by 0.3 eV on average.", "Coordinates of k are in the reciprocal axes of the conventional cell.", "The remaining notes are on the crystal's structure and ground state.", "Nd is calculated as trivalent, with its 4f electrons held in the core, so their moment and levels are left out. Its PAW file is pslibrary's, regenerated with an added f projector that was set by agreement with VASP.", "A partly filled 5f shell has several states in r²SCAN, and a calculation can end in one that is up to 0.1 eV per atom above the lowest, with another gap and another ranking of the magnetic orders.", "r²SCAN puts the filled 5f levels of plutonium too high and the empty ones too low, so the real gap may be much wider than r²SCAN's.", "With spin–orbit coupling a gap in r²SCAN is usually too narrow, so it needn't be nearer the real one than the gap without.", "The ground state's values with spin–orbit coupling are our DFT code's without it, plus the changes that VASP finds in r²SCAN, since our DFT code can't add it with our PAW files that hold 4f electrons in the core.", "r²SCAN can choose the wrong magnetic order, or give one to a crystal that really has none."], "caution": "The crystal's structure or ground state is in some doubt; see the notes after the results.", "values": {"refractive_index_at_long_wavelengths": 2.27, "electronic_permittivity": 5.14, "refractive_index_at_589_nm": 2.46, "refractive_index_at_589_nm_by_polarisation": {"across c": 2.59, "along c": 2.19}, "birefringence_at_long_wavelengths": 0.251, "birefringence_at_589_nm": 0.397, "abbe_number": null, "onset_of_direct_absorption_at_1_per_μm_eV": 2.33, "onset_above_band_gap_eV": 0.01, "onset_of_direct_absorption_at_10_per_μm_eV": 2.78, "direct_absorption_at_589_nm_per_μm": 0, "efficiency_of_an_ideal_solar_cell_0.5_μm_thick_by_direct_absorption_percent": 15.3}, "structure": {"cell": {"a": 8.192, "c": 19.819}, "sites": [["Na", "3a", 0, 0, 0], ["Na", "9e", 0.5, 0, 0], ["Nd", "3b", 0, 0, 0.5], ["Pu", "9d", 0.5, 0, 0.5], ["S", "6c", 0, 0, 0.2436], ["S", "18h", 0.165, 0.835, 0.0891]], "relaxed_in": "r²SCAN", "starting_structure": "a calculated one from the Alexandria database"}, "ground_state": {"method": "r²SCAN", "program": "our DFT code", "energy_above_hull_meV_per_atom": 0, "magnetic_order_without_4f_moments": "ferromagnetic", "kind_of_order_is_decided_in_this_method": false}, "notes_on_the_results": {"notes": ["Every transition is moved up by 1.50 eV, which makes the least direct gap 2.33 eV, as in HSE06. That is also its band gap, to within 0.02 eV. The calculated cell is nearly 4 copies of a smaller one, whose bands it folds together, so the least direct gap here may be an indirect gap of that smaller cell.", "The transition across r²SCAN's least direct gap, at a point near k = (0.29, 0.29, 0) in this cell's folded zone, is forbidden or nearly so: its Kane energy 2|p|²/m is under 0.01 eV. No transition at that point up to 3.0 eV higher has a mean Kane energy of 1 eV.", "Some polarisation reaches 1 per μm at 2.33 eV, and at 2.47 eV all of them do, a spread of 0.14 eV. By axis, it is first reached at 2.33 eV across c and 2.47 eV along c. In between, the strongest absorption falls back to 1.8 per μm, at 2.38 eV.", "Up to 9 eV, the mean ε₂, smoothed by 0.1 eV, has peaks of 3.5 at 3.2 eV, 2.3 at 4.6 eV, 5.0 at 5.5 eV and 8.0 at 8.8 eV.", "The mean index rises by 0.1780 from 656 to 486 nm, for an Abbe number of 8.2, which doesn't count, since the crystal absorbs at or near those wavelengths.", "Sunlight (AM1.5G) offers 8.8 mA/cm² above the band gap of 2.31 eV, of which a film 500 nm thick on a mirror, with no reflection at its front, absorbs 8.3. With only the radiative loss of a perfect absorber with that gap, a film's efficiency would be 15.3%. That is as uncertain as the absorption near the edge.", "The shift exceeds the gap that it corrects, so the strength of the absorption near the edge is uncertain. Where that absorption is strong, the index is uncertain too, even at long wavelengths. In a magnet one shift for all transitions is crude, and those within an ion's own shell, which colour many such crystals, are missing. With Pu, spin–orbit coupling could lower the edge by anything from almost nothing to about 1.2 eV, and no value from this spectrum is corrected for that. If p, d or f levels of Pu form a band edge, spin–orbit coupling mixes them, which can brighten a weak or forbidden transition, though not one that parity forbids, and can shrink the spread between polarisations. The 4f electrons of Nd are held in the core, so every transition from or to them is missing, and the real crystal can absorb light below these onsets. r²SCAN misplaces the f levels of Pu, so the transitions from or to them are unreliable.", "The remaining notes are on the crystal's structure and ground state.", "The ground state's moments on plutonium are the spins alone, without the orbital moments that spin–orbit coupling brings. The real moments on plutonium, and their order, may be quite different, or they may vanish.", "The magnetic order is undecided, since the lowest states are too close to rank with confidence.", "The ground state's band edges weren't searched for again with spin–orbit coupling, so its gap with that may be too wide."]}, "run_times": {"this_property": ["Our DFT code, HSE06 single point with band energies, 2 runs (16 atoms, 3×3×3 k-mesh, bands at 7 k-points, spin-polarised): 11 to 21 min each on 16 vCPUs (Intel Xeon).", "Our DFT code, PBEsol+U single point, 2 runs (16 atoms, 9 k-points, spin-polarised): 12 to 17 s each on 4 vCPUs.", "Our DFT code, PBEsol+U search for the lowest filling of the orbitals (16 atoms, 9 k-points, spin-polarised, light settings): 3.0 min on 4 vCPUs (Intel Xeon).", "Our DFT code, r²SCAN single point with independent-particle optics, 2 runs (16 atoms, 128 k-points, spin-polarised): 56 s (1 k-point for the optics, 65 empty bands) and 16 min (112 empty bands, k·p interpolation between the k-points) on 16 vCPUs (Intel Xeon).", "Together these used 13 vCPU-hours."]}}